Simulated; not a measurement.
{"formula": "LaFeGe3", "space_group": "I4mm", "property": "electric field gradients and quadrupole couplings", "method": {"name": "r²SCAN", "program": "dft", "known_error": "In our tests on 74 crystals, none a known magnet or with a U, 83 quadrupole couplings lay typically 10% from the measured ones, but small ones can be far off, and in four salts with nearly degenerate d orbitals Fe's Mössbauer splittings were mostly 1.6 to 3 times too large."}, "notes": ["The gradients are for atoms at rest. Vzz is the tensor's principal value of largest size. A coupling is the size of eQVzz/h, for the isotope's tabulated quadrupole moment Q (Stone, IAEA, INDC(NDS)-0833, 2021). A site's number counts its element's sites in the structure's order.", "The gradients are those of the magnetic state, whose order, uneven filling of the orbitals or slight distortion can give a site a gradient or an asymmetry that the structure's symmetry forbids. Where it makes a site's atoms differ, the largest is given. An NQR line leaves out the hyperfine field of that order, which would split it.", "The remaining notes are on the crystal's structure and ground state.", "r²SCAN puts the magnetic metals Cr, Fe and Co too low in energy beside many of their compounds, so one that has been made can seem unstable, most of all where that element is among its competing phases.", "r²SCAN can give a metal moments that are too large, or that the real one lacks, and can choose the wrong order."], "caution": "Some of these results are doubtful; see the notes after them.", "structure": {"cell": {"a": 4.404, "c": 9.913}, "sites": [["La", "2a", 0, 0, 0], ["Fe", "2a", 0, 0, 0.33], ["Ge", "2a", 0, 0, 0.5633], ["Ge", "4b", 0, 0.5, 0.2404]], "relaxed_in": "r²SCAN", "starting_structure": "a measured one from the Crystallography Open Database"}, "values": {"sites": {"La": {"Vzz_1e21_V_per_m2": 0.6, "asymmetry": 0.0, "Vzz_axis": "along c (towards a neighbouring Fe)", "isotope": "139La", "quadrupole_coupling_size_MHz": 3.01, "highest_NQR_line_MHz": 0.645}, "Fe": {"Vzz_1e21_V_per_m2": 0.76, "asymmetry": 0.0}, "Ge1": {"Vzz_1e21_V_per_m2": -6.42, "asymmetry": 0.0, "isotope": "73Ge", "quadrupole_coupling_size_MHz": 30.4, "highest_NQR_line_MHz": 5.07}, "Ge2": {"Vzz_1e21_V_per_m2": 17.4, "asymmetry": 0.51, "isotope": "73Ge", "quadrupole_coupling_size_MHz": 82.7, "highest_NQR_line_MHz": 13.5}}}, "ground_state": {"method": "r²SCAN", "program": "dft", "energy_above_hull_meV_per_atom": 32, "magnetic_order": "ferromagnetic"}, "notes_on_the_results": {"notes": ["At Fe, Ge1 and Ge2, a coarser mesh of k-points may change the gradient by up to a quarter, or by 0.04 × 10²¹ V/m² where it is small."]}, "run_times": {"this_property": ["r²SCAN single point with electric field gradients (5 atoms, 4,500 k-points, spin-polarised): 43 s on 16 vCPUs (AMD EPYC).", "r²SCAN single point with electric field gradients (5 atoms, 2,025 k-points, spin-polarised): 1.7 min on 4 vCPUs (AMD EPYC).", "Together these used 18 vCPU-minutes."]}}